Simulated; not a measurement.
{"formula": "PbV2O6", "space_group": "C2/m", "property": "band gap", "method": {"name": "HSE06, without phonons or spin–orbit coupling, but for the values that name the coupling", "program": "dft", "known_error": "In our tests on 25 oxides of early transition metals to which it gave 2 to 4 eV, HSE06 missed the measured gap, mostly an edge of absorption, by 0.4 eV on average, and was usually too wide."}, "notes": ["HSE06's band edges were sought on its k-mesh, at points where the ground state's bands lie at or near their edges, and where its own levels pointed to a narrower gap. So a place that symmetry doesn't fix is usually taken from those bands, and is only rough.", "The change that spin–orbit coupling makes to the gap is from HSE06 made self-consistent with it.", "Coordinates of k are in the reciprocal axes of the conventional cell."], "caution": "The crystal's structure or ground state is in some doubt; see the notes after the results.", "values": {"band_gap_eV": 3.36, "gap_type": "indirect", "valence_top_at": "near k = (0.9, 0.44, 0.09)", "conduction_bottom_at": "zone-boundary point k = (0.5, 0.5, −0.5)", "least_direct_gap_eV": 3.39, "least_direct_gap_at": "near k = (0.9, 0.44, 0.09)", "band_gap_with_spin_orbit_eV": 3.31, "gap_type_with_spin_orbit": "indirect, but nearly direct", "least_direct_gap_with_spin_orbit_eV": 3.33}, "measured": ["Measured on V2PbO6 (Pnma): band gap 2.6 eV."], "structure": {"cell": {"a": 15.473, "b": 3.656, "c": 9.349, "beta": 111.14}, "sites": [["Pb", "4i", 0.1243, 0, 0.2201], ["V", "4i", 0.1645, 0, 0.6324], ["V", "4i", 0.3951, 0, 0.1535], ["O", "4i", 0.0934, 0, 0.4548], ["O", "4i", 0.11, 0, 0.7928], ["O", "4i", 0.2735, 0, 0.6346], ["O", "4i", 0.3332, 0, 0.3058], ["O", "4i", 0.3325, 0, 0.9712], ["O", "4i", 0.4933, 0, 0.83]], "relaxed_in": "r²SCAN+rVV10", "starting_structure": "a calculated one from the Materials Project"}, "ground_state": {"method": "r²SCAN+rVV10", "program": "dft", "energy_above_hull_meV_per_atom": 12, "band_gap_eV": 2.38, "band_gap_with_spin_orbit_eV": 2.34, "magnetic_order": "none"}, "notes_on_the_results": {"notes": ["The remaining notes are on the crystal's structure and ground state.", "The crystal lies 12 meV per atom above another structure of this formula, one built by analogy with a form of PbNb₂O₆, in space group R-3."]}, "run_times": {"this_property": ["HSE06 single point with band energies, 2 runs (18 atoms): 37 s (20 k-points, bands at 2 k-points) and 1.7 min (60 k-points, bands at 5 k-points) on 16 vCPUs (AMD EPYC).", "HSE06+SOC single point with band energies (18 atoms, 20 k-points, bands at 2 k-points): 3.8 min on 16 vCPUs (AMD EPYC).", "Together these used 98 vCPU-minutes."]}}